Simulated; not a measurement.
{"material": "Hf0.5Zr0.5O2 with Al on 6.25% of the cation sites and compensating vacancies on 1.56% of the O sites, as a (111) film at -3% biaxial strain", "series": ["Hf0.5Zr0.5O2 with 2 Al on cation sites and 1 anion vacancy, in a cell of 32 formula units, as a (111) film: the strain changes", "Fluorite oxides with 2 Al on cation sites and 1 anion vacancy, in a cell of 32 formula units, as a (111) film at -3% strain: the host changes", "Hf0.5Zr0.5O2 with 2 X on cation sites and 1 anion vacancy, in a cell of 32 formula units, as a (111) film at -3% strain: the element X changes"], "method": "Plane-wave PAW DFT in our DFT code, with static nuclei, in a neutral periodic cell of 32 formula units, Hf15Zr15Al2O63. Structures were searched with the learned potential PET-MAD, which also proposed the steps, and relaxed on r²SCAN+rVV10's forces at the k-point (¼, ¼, ¼). Values in r²SCAN, PBEsol and LDA are each relaxed again in that functional, on its own lattice, and HSE06's are single points on the r²SCAN+rVV10 structures. Energies, gaps and charges are taken on four k-points that include Γ, after a search for lower electronic states, which also tries spin in the main method, and in the others if the gap is narrow. A gap is between the last filled and the first empty level there, a defect's included. The smooth cutoff is centred at 570 eV, or 510 eV in HSE06. The film is a bulk cell with no surfaces, whose plane is held at this strain from the same composition's stress-free polar phase (positive is tensile). It can stretch and shear out of that plane. The polar phase's long axis is a, its polar and spacer layers alternate along b, and its polar axis is c. Space groups are those of the pure oxides. Each phase was tested for a plateau by relaxing its atoms further, towards 0.001 eV/Å, and then its cell if they moved, and any fall of over 0.5 meV per formula unit was kept. The cations are in one fixed quasi-random arrangement. Coordinations are Hoppe's effective ones, with their weighted bond lengths. PET-MAD tried each compensating vacancy or guest anion on each site in turn, separately in each stress-free phase. The search for the tetragonal phase leans against forms in which Hf and Zr lose their eighth bond, and of two searches for a sevenfold phase, one that keeps it whole is preferred to one that half collapses. Each rival phase is clamped to the same plane, in the lowest of the orientations that fit it best. The polar phase has the film's named orientation, and is listed again in its own lowest one, which is the fair match for its rivals. Lattices are in the first one's axes. The orientations that are tried follow the pure phase's shape and symmetry, so with dopants or vacancies an untried one can lie lower. The other methods keep the main one's orientations, which needn't be their lowest, as the functionals differ in how far they favour a denser one. A phase that wasn't found may last in an orientation that fits less well. Two cells' levels are lined up by the mean electrostatic potential at their O atoms. There is no vibrational, surface or interface energy.", "known_errors": ["The checks against measurements give mean differences, for r²SCAN+rVV10 unless another method is named. Our marks were set beforehand. A value's is in brackets, and changes between compositions or stresses have to be within 50% of their size, with 80% going the right way.", "The polar phase's lattice constants, against measured ones of HfO2 with Ce, Y or Zr and of ZrO2: 0.6% off on 16 values (mark 1%). This met our marks.", "The HSE06 gap, against a film of Hf0.5Zr0.5O2: 6% too high on 1 value (mark 10%). This met our marks.", "The tetragonal phase's energy over the monoclinic's at 0 K, against the heats of that change in hot HfO2 and ZrO2: 28% too high on 2 values (mark 30%); the change is 98% off. This missed our marks.", "Whether the dopants with which one lab found a high remanent polarisation (Y, La, Sr, Ba, Nd, Sm and Er) favour polar over monoclinic HfO2, at 6.25%, more than those with a low one (Al, Ga, In, Mg, Co and Ni): 42 of 42 pairs go the right way. This met our marks. The order within either group wasn't tested.", "Which way HfO2's phases move with more Y, Sr, Ba, Mg or Ce, against experiment: 5 of 6 go the right way. This met our marks. The wrong one is Mg's.", "Other dopants weren't checked, nor the effects of vacancies or strain.", "VASP's r²SCAN+rVV10 differs by 6% on 23 energies (of 36 meV per formula unit on average).", "In undoped crystals, on 33 energies (of 47 meV per formula unit on average), the differences from the RPA are 6% for r²SCAN+rVV10, 33% for r²SCAN, 13% for PBEsol, 35% for LDA and 50% for HSE06.", "A doped cell's stress-free phases are searched twice, the second time harder. So a lower form may remain.", "Another quasi-random arrangement of the dopants changed 84 energies between phases by 24% on average, and 28 meV per formula unit at most."], "doubts": ["Some of these results are doubtful; see the notes after them."], "energy_over_the_antipolar_phase_meV_per_formula_unit": {"tetragonal (P4₂/nmc)": {"r²SCAN+rVV10": -46.2, "r²SCAN": -51.4, "PBEsol": -48.6, "LDA": -49.0, "HSE06": -63.4, "methods_agree_on_the_sign": "yes"}}, "lowest_of_these": {"r²SCAN+rVV10": "tetragonal", "r²SCAN": "tetragonal", "PBEsol": "tetragonal", "LDA": "tetragonal", "HSE06": "tetragonal", "note": "In r²SCAN+rVV10 a cell that isn't counted as its phase lies lower still: the polar start's end, the monoclinic start's end and the best-oriented polar start's end."}, "phases": {"polar orthorhombic (Pca2₁)": {"search": "PET-MAD relaxed 1 start, of which 0 kept this phase, and r²SCAN+rVV10 refined 1.", "not_found": "In r²SCAN+rVV10 it relaxed to a structure nearer to the tetragonal phase. It ended 0.32 Å rms from the pure tetragonal phase, with 0 atoms over 0.7 Å from its sites, and 19% of the way to the polar phase. That end lies at -55.1 meV per formula unit from the antipolar phase."}, "monoclinic (P2₁/c)": {"search": "PET-MAD relaxed 1 start, of which 0 kept this phase, and r²SCAN+rVV10 refined 1.", "not_found": "In r²SCAN+rVV10 it relaxed to a structure nearer to the tetragonal phase. It ended 0.37 Å rms from the pure tetragonal phase, with 3 atoms over 0.7 Å from its sites, and 44% of the way to the monoclinic phase. That end lies at -62.3 meV per formula unit from the antipolar phase."}, "antipolar orthorhombic (Pbca)": {"search": "PET-MAD relaxed 21 starts, of which 21 kept this phase, and r²SCAN+rVV10 refined 4.", "r²SCAN+rVV10": {"a_b_c_A": [5.18, 5.015, 4.94], "angles_deg": [87.9, 88.4, 87.3], "volume_per_cation_site_A3": 32.01, "by_element": {"Al": {"coordination": 5.3, "bond_A": 1.909, "bader_charge_e": 2.59}, "Hf": {"coordination": 6.8, "bond_A": 2.112, "bader_charge_e": 2.72}, "Zr": {"coordination": 6.7, "bond_A": 2.123, "bader_charge_e": 2.68}, "O": {"coordination": 3.3, "bond_A": 2.101, "bader_charge_e": -1.37}}, "mean_stress_in_the_plane_GPa": -11.4}, "r²SCAN": {"a_b_c_A": [5.193, 5.031, 4.954], "angles_deg": [87.8, 88.5, 87.3]}, "PBEsol": {"a_b_c_A": [5.166, 5.005, 4.949], "angles_deg": [87.8, 88.3, 87.4]}, "LDA": {"a_b_c_A": [5.122, 4.964, 4.91], "angles_deg": [87.8, 88.2, 87.4]}, "gap_eV": {"r²SCAN+rVV10": 3.99, "r²SCAN": 3.99, "PBEsol": 3.49, "LDA": 3.49, "HSE06": 5.11}, "lowest_sites_found": [{"what": "anion vacancy", "bonded_sites": ["Al", "Zr", "Zr"], "nearest_dopant_A": 2.1}]}, "tetragonal (P4₂/nmc)": {"search": "PET-MAD relaxed 27 starts, of which 25 kept this phase, and r²SCAN+rVV10 refined 3.", "r²SCAN+rVV10": {"a_b_c_A": [5.253, 5.054, 5.068], "angles_deg": [86.1, 86.3, 86.1], "volume_per_cation_site_A3": 33.42, "by_element": {"Al": {"coordination": 4.2, "bond_A": 1.846, "bader_charge_e": 2.59}, "Hf": {"coordination": 6.2, "bond_A": 2.115, "bader_charge_e": 2.72}, "Zr": {"coordination": 6.4, "bond_A": 2.133, "bader_charge_e": 2.68}, "O": {"coordination": 3.1, "bond_A": 2.104, "bader_charge_e": -1.37}}, "mean_stress_in_the_plane_GPa": -0.2, "rms_shift_from_the_pure_phase_A": 0.22, "share_of_Hf_and_Zr_with_eight_bonds_of_those_that_vacancies_allow": 0.15}, "r²SCAN": {"a_b_c_A": [5.295, 5.073, 5.087], "angles_deg": [85.9, 86.0, 85.8]}, "PBEsol": {"a_b_c_A": [5.26, 5.062, 5.077], "angles_deg": [85.8, 86.0, 85.8]}, "LDA": {"a_b_c_A": [5.13, 4.989, 5.002], "angles_deg": [86.5, 87.2, 87.0]}, "gap_eV": {"r²SCAN+rVV10": 4.52, "r²SCAN": 4.51, "PBEsol": 3.99, "LDA": 4.05, "HSE06": 5.67}, "lowest_sites_found": [{"what": "anion vacancy", "bonded_sites": ["Al", "Hf", "Hf"], "nearest_dopant_A": 2.3}]}, "best-oriented polar": {"search": "PET-MAD relaxed 6 starts, of which 0 kept this phase, and r²SCAN+rVV10 refined 1.", "not_found": "In r²SCAN+rVV10 it relaxed to a structure nearer to the tetragonal phase. It ended 0.32 Å rms from the pure tetragonal phase, with 0 atoms over 0.7 Å from its sites, and 19% of the way to the polar phase. That end lies at -55.1 meV per formula unit from the antipolar phase."}, "non-polar orthorhombic (Pbcn)": {"not_found": "It wasn't found without stress, so it wasn't tried as a film."}}, "r²SCAN+rVV10_structure_of_the_polar_start's_end": {"cell_A": [[10.397, 0.416, 0.364], [0.231, 10.153, 0.364], [0.231, 0.416, 10.165]], "fractional_positions": {"Al": "0.9690 0.9697 0.9919; 0.2734 0.5100 0.2831", "Hf": "0.9927 0.9759 0.4827; 0.9920 0.2108 0.7406; 0.9994 0.4820 0.4867; 0.0000 0.7303 0.2405; 0.2550 0.2760 0.5266; 0.2412 0.7503 0.5127; 0.5008 0.2546 0.2702; 0.4938 0.2489 0.7686; 0.5030 0.5031 0.0176; 0.4985 0.5004 0.5170; 0.4973 0.7530 0.2655; 0.7510 0.9858 0.7535; 0.7586 0.2336 0.9999; 0.7579 0.2350 0.5037; 0.7591 0.7389 0.0006", "Zr": "0.9921 0.2219 0.2319; 0.9934 0.4735 0.9885; 0.9885 0.7226 0.7392; 0.2594 0.0231 0.2808; 0.2614 0.0197 0.7691; 0.2624 0.2756 0.0403; 0.2586 0.5144 0.7839; 0.2598 0.7488 0.0421; 0.4862 0.0001 0.0130; 0.4913 0.9974 0.5139; 0.4902 0.7484 0.7617; 0.7504 0.9892 0.2518; 0.7576 0.4894 0.2548; 0.7523 0.4849 0.7525; 0.7542 0.7350 0.5007", "O": "0.1599 0.1273 0.1372; 0.0948 0.1250 0.3835; 0.1571 0.1287 0.6359; 0.0844 0.0548 0.8716; 0.0945 0.3690 0.1315; 0.1708 0.4069 0.3890; 0.0871 0.3605 0.6271; 0.1572 0.3707 0.8881; 0.1723 0.6235 0.1800; 0.0806 0.6525 0.4155; 0.1524 0.6182 0.6483; 0.1012 0.6298 0.8951; 0.0854 0.8536 0.0810; 0.1506 0.8802 0.3727; 0.0904 0.8633 0.6259; 0.4078 0.1418 0.1476; 0.3499 0.1357 0.4003; 0.4028 0.1306 0.6499; 0.3435 0.1368 0.8974; 0.3479 0.3974 0.1626; 0.4143 0.3733 0.4112; 0.3450 0.3791 0.6556; 0.4082 0.3808 0.9079; 0.4165 0.6456 0.1362; 0.3468 0.6220 0.3866; 0.3985 0.6321 0.6417; 0.3531 0.6298 0.8986; 0.3415 0.8866 0.1478; 0.3977 0.8772 0.3984; 0.3394 0.8780 0.6438; 0.3798 0.8803 0.8973; 0.6636 0.1601 0.1674; 0.5964 0.1481 0.4181; 0.6565 0.1503 0.6659; 0.5900 0.1522 0.9213; 0.5911 0.4129 0.1780; 0.6649 0.3992 0.4218; 0.5862 0.4049 0.6768; 0.6624 0.3993 0.9222; 0.6648 0.6572 0.1633; 0.5930 0.6482 0.4126; 0.6523 0.6469 0.6585; 0.5968 0.6519 0.9122; 0.5836 0.9132 0.1705; 0.6530 0.8943 0.4133; 0.5859 0.9043 0.6712; 0.6513 0.8974 0.9149; 0.9084 0.0993 0.1074; 0.8488 0.1116 0.3699; 0.9017 0.1009 0.6179; 0.8414 0.1082 0.8688; 0.8466 0.3593 0.1236; 0.9102 0.3581 0.3707; 0.8424 0.3510 0.6311; 0.9077 0.3474 0.8728; 0.9115 0.6083 0.1227; 0.8510 0.6126 0.3718; 0.8968 0.6003 0.6251; 0.8497 0.6066 0.8754; 0.8419 0.8640 0.1218; 0.8990 0.8624 0.3658; 0.8417 0.8568 0.6254; 0.9051 0.8578 0.8741"}}, "notes_on_the_results": {"doubts": ["The cell that is listed as tetragonal is so only on average. It has distorted with the cell's own period, and only 15% of the Hf and Zr that could have eight bonds keep them. An undistorted tetragonal phase would lie higher."]}, "run_times": ["one phase's search with PET-MAD, and its r²SCAN+rVV10 relaxations in our DFT code, 5 runs (95 atoms): 831 to 2,025 s each on 4 vCPUs (AMD EPYC).", "one phase's search with PET-MAD, and its r²SCAN+rVV10 relaxations in our DFT code, 5 runs (95 atoms): 923 to 1,705 s each on 8 vCPUs (AMD EPYC).", "tighter r²SCAN+rVV10 relaxations of the phases in our DFT code, 3 runs (95 atoms): 54 to 106 s each on 8 vCPUs (AMD EPYC, Intel Xeon).", "one phase's r²SCAN+rVV10 relaxations in our DFT code as a clamped film, with starts and steps from PET-MAD, 5 runs (95 atoms): 151 to 451 s each on 8 vCPUs (AMD EPYC, Intel Xeon).", "r²SCAN+rVV10 single points in our DFT code, with a search for lower electronic states and Bader charges (95 atoms): 2,489 s on 8 vCPUs (Intel Xeon).", "the phases, bands and saddle relaxed again in r²SCAN, in our DFT code, with steps from PET-MAD (95 atoms): 196 s on 8 vCPUs (AMD EPYC).", "tighter r²SCAN relaxations of the phases in our DFT code (95 atoms): 276 s on 8 vCPUs (Intel Xeon).", "r²SCAN single points in our DFT code, with a search for lower electronic states (95 atoms): 290 s on 8 vCPUs (Intel Xeon).", "the phases, bands and saddle relaxed again in PBEsol, in our DFT code, with steps from PET-MAD (95 atoms): 215 s on 8 vCPUs (Intel Xeon).", "tighter PBEsol relaxations of the phases in our DFT code (95 atoms): 276 s on 8 vCPUs (Intel Xeon).", "PBEsol single points in our DFT code, with a search for lower electronic states (95 atoms): 32 s on 8 vCPUs (AMD EPYC).", "the phases, bands and saddle relaxed again in LDA, in our DFT code, with steps from PET-MAD (95 atoms): 179 s on 8 vCPUs (Intel Xeon).", "tighter LDA relaxations of the phases in our DFT code (95 atoms): 78 s on 8 vCPUs (AMD EPYC).", "LDA single points in our DFT code, with a search for lower electronic states (95 atoms): 36 s on 8 vCPUs (AMD EPYC).", "HSE06 single points in our DFT code, with a search for lower electronic states (95 atoms): 20 s on one H100."]}